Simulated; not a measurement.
{"material": "amorphous Si₆₈Al₂₁B₁₁ oxide", "family": "silicate glasses and oxynitrides", "design": {"base": "Si", "second": "Al", "second_percent": 21, "third": "B", "third_percent": 11, "fourth": null, "fourth_percent": 0, "nitrogen": 0}, "nominal_atomic_percent": {"Al": 7.39, "B": 3.87, "O": 64.79, "Si": 23.94}, "method": "One cell of this glass, which learned potentials quenched from the melt and DFT then relaxed. One cell's values scatter about the glass's. Springs kept the hot anions from pairing. So fast a quench leaves more disorder than a real glass has, and the composition may really crystallise or unmix. VASP then calculated the cells in r²SCAN+rVV10 at one k-point, without spin. A learned potential proposes how the ions follow a strain or a field, and directions in which it slides are pinned. That can leave one cell's modulus a fifth too high. The moduli are Voigt's averages, an upper bound. Neighbours are counted within 1.32 times the cation's usual distance to its three nearest anions, and their means are over the cations. The mean bond length averages each kind of bond's median. The formation energy is from the elements' crystals and molecules, with no correction. The electrons' responses are plain r²SCAN's. The spectrum is of independent electrons on a finer mesh, with the empty bands raised by HSE06's shift. Tauc's line is fitted where α is 30,000 to 200,000 per cm, and no gap is given where it ends well below the cells' lowest transitions. The index is at 633 nm, from ε∞ in a finite field, with that spectrum's dispersion.", "check_against_measurements": {"summary": "Against measurements on dense films and bulk glasses of oxides and oxynitrides, this method's mean error, and its root-mean-square error in a change, were: density 1% low and 5% (45 cases); Young's modulus 18% low and 21% (29 cases); index 1% high and 3% (34 cases); dielectric constant κ 3% low and 37% (76 cases); Tauc gap 13% low and 23% (31 cases, and 1 with no value). Over amorphous materials of all sorts, they were 1% high and 2% for 50 bond lengths, and 1% high and 13% for 53 coordination numbers. No formation energy or thermal conductivity was compared.", "properties": {"density": {"bar": "met", "least_change_taken_as_resolved": "12%"}, "Young's modulus": {"bar": "missed, with an error in a change of 21% (23% among films), against a bar of 11% and 64% for predicting no change", "least_change_taken_as_resolved": "26%"}, "refractive index": {"bar": "missed, with an error in a change of 4.1% among films, against a bar of 3.5% and 19% for predicting no change", "least_change_taken_as_resolved": "7%"}, "dielectric constant κ": {"bar": "missed, with an error in a change of 37% (45% among films), against a bar of 15% and 90% for predicting no change", "least_change_taken_as_resolved": "45%"}, "Tauc gap": {"bar": "missed, with an error in a change of 23%, against a bar of 9% and 39% for predicting no change", "least_change_taken_as_resolved": "26%"}, "mean bond length": {"bar": "missed, with an error in a change of 2.7% among films, against a bar of 2% and 22% for predicting no change", "least_change_taken_as_resolved": "4%"}, "mean coordination number": {"bar": "missed, with an error in a change of 13% (15% among films), against a bar of 10% and 69% for predicting no change", "least_change_taken_as_resolved": "17%"}}}, "atoms_in_the_cell": {"Al": 8, "B": 4, "O": 66, "Si": 24}, "density_g_per_cm3": 2.359, "youngs_modulus_gpa": 69.292, "mean_coordination": 3.917, "mean_bond_length_angstrom": 1.626, "formation_energy_ev_per_atom": -2.934, "static_dielectric_constant": 4.634, "refractive_index": 1.507, "tauc_gap_ev": 6.954, "bulk_modulus_gpa": 39.687, "shear_modulus_gpa": 28.657, "electronic_dielectric_constant": 2.245, "hse06_gap_between_levels_at_gamma_ev": 6.26, "failures": [], "structure_from_the_learned_potential": {"cubic_cell_side_angstrom": 11.236, "positions_angstrom": {"Al": [[6.095, 9.351, 5.205], [0.782, 5.021, 8.157], [3.216, 0.97, 9.698], [7.52, 3.13, 8.558], [3.447, 6.417, 9.943], [1.745, 11.061, 4.7], [9.77, 4.872, 10.075], [7.421, 4.349, 0.153]], "B": [[10.153, 9.256, 10.185], [2.653, 9.318, 0.356], [6.026, 3.122, 5.002], [5.069, 4.54, 1.826]], "O": [[2.338, 10.12, 3.378], [3.725, 1.137, 0.39], [6.331, 8.734, 3.61], [4.895, 8.739, 6.318], [8.489, 0.916, 0.792], [2.359, 3.326, 11.138], [10.056, 7.067, 1.373], [0.105, 7.73, 6.93], [4.936, 2.44, 4.556], [1.147, 5.184, 6.551], [0.98, 9.846, 5.652], [0.626, 1.03, 4.142], [1.805, 5.318, 1.891], [8.673, 0.463, 5.897], [5.963, 4.463, 5.291], [0.184, 8.531, 3.159], [7.447, 7.566, 1.411], [0.452, 3.599, 3.527], [7.687, 0.85, 3.299], [3.425, 6.776, 0.369], [11.179, 4.67, 11.103], [3.959, 10.722, 9.11], [10.616, 5.956, 8.745], [1.937, 5.569, 9.541], [6.499, 3.413, 10.087], [8.875, 3.459, 0.421], [2.521, 8.882, 10.311], [3.736, 5.188, 6.559], [5.989, 0.039, 5.052], [2.03, 2.047, 2.181], [4.574, 5.134, 9.656], [3.29, 0.484, 5.306], [4.099, 2.412, 9.235], [10.482, 10.554, 10.372], [7.795, 1.537, 8.066], [6.544, 8.624, 8.4], [4.109, 7.82, 8.748], [10.417, 0.804, 8.116], [6.348, 4.612, 1.435], [7.584, 9.12, 6.025], [10.593, 1.916, 1.938], [1.496, 0.691, 9.612], [8.429, 5.886, 10.891], [2.158, 9.223, 7.782], [4.44, 5.587, 2.424], [10.526, 1.825, 10.554], [1.546, 9.178, 1.094], [2.712, 7.596, 2.794], [6.148, 11.187, 1.153], [4.418, 0.499, 2.88], [9.066, 8.62, 10.78], [8.606, 10.262, 8.143], [5.897, 6.413, 7.196], [11.024, 6.039, 3.597], [3.843, 9.872, 0.828], [2.4, 7.437, 5.877], [2.316, 5.291, 4.313], [7.191, 2.469, 5.263], [8.243, 9.871, 2.17], [0.8, 3.493, 8.953], [4.368, 3.351, 1.605], [5.83, 3.829, 7.776], [10.917, 8.517, 9.329], [8.898, 7.756, 3.591], [8.866, 7.651, 7.835], [8.832, 4.089, 8.884]], "Si": [[7.502, 0.914, 4.893], [4.551, 11.215, 1.361], [1.254, 4.179, 10.349], [3.107, 6.333, 1.872], [5.326, 5.015, 6.66], [7.633, 0.079, 1.846], [3.081, 2.551, 1.11], [5.36, 7.892, 7.595], [1.696, 8.869, 2.69], [1.411, 8.593, 6.495], [9.644, 2.045, 0.645], [7.665, 8.464, 2.769], [10.342, 7.352, 2.956], [1.046, 5.06, 3.323], [10.411, 7.487, 8.201], [8.739, 7.318, 0.463], [0.585, 2.094, 2.978], [8.913, 0.506, 7.554], [3.211, 9.328, 8.942], [11.116, 0.643, 9.609], [4.552, 0.854, 4.451], [2.402, 5.815, 5.816], [5.048, 3.673, 9.304], [7.918, 8.929, 7.566]]}}, "structure_relaxed_by_dft": {"cubic_cell_side_angstrom": 11.187, "positions_angstrom": {"Al": [[6.047, 9.326, 5.183], [0.782, 4.967, 8.106], [3.235, 0.97, 9.656], [7.49, 3.094, 8.527], [3.433, 6.427, 9.9], [1.72, 11.035, 4.677], [9.728, 4.816, 10.049], [7.386, 4.33, 0.179]], "B": [[10.12, 9.198, 10.148], [2.61, 9.273, 0.332], [6.014, 3.121, 4.976], [5.045, 4.529, 1.865]], "O": [[2.264, 10.175, 3.281], [3.728, 1.144, 0.382], [6.265, 8.715, 3.585], [4.851, 8.735, 6.306], [8.437, 0.901, 0.748], [2.4, 3.356, 11.11], [9.985, 7.014, 1.387], [0.11, 7.671, 6.897], [4.908, 2.441, 4.563], [1.137, 5.109, 6.494], [0.977, 9.765, 5.569], [0.61, 1.087, 4.197], [1.789, 5.353, 1.868], [8.659, 0.449, 5.863], [5.958, 4.467, 5.249], [0.13, 8.546, 3.137], [7.375, 7.522, 1.394], [0.422, 3.614, 3.463], [7.651, 0.844, 3.263], [3.416, 6.815, 0.369], [11.144, 4.644, 11.07], [3.981, 10.687, 9.041], [10.569, 5.888, 8.706], [1.938, 5.559, 9.48], [6.475, 3.399, 10.06], [8.854, 3.448, 0.411], [2.491, 8.867, 10.227], [3.729, 5.126, 6.551], [5.969, 0.048, 5.035], [1.99, 2.003, 2.156], [4.566, 5.142, 9.627], [3.274, 0.459, 5.294], [4.088, 2.416, 9.175], [10.467, 10.494, 10.322], [7.747, 1.495, 8.041], [6.517, 8.591, 8.391], [4.081, 7.792, 8.7], [10.392, 0.799, 8.081], [6.331, 4.557, 1.478], [7.529, 9.064, 6.0], [10.51, 1.864, 1.962], [1.525, 0.677, 9.578], [8.38, 5.847, 10.836], [2.147, 9.205, 7.711], [4.427, 5.61, 2.419], [10.519, 1.813, 10.526], [1.493, 9.107, 1.053], [2.679, 7.616, 2.812], [6.115, 11.097, 1.135], [4.41, 0.511, 2.868], [9.018, 8.581, 10.739], [8.607, 10.191, 8.104], [5.88, 6.403, 7.147], [11.003, 6.058, 3.63], [3.792, 9.827, 0.825], [2.406, 7.365, 5.859], [2.342, 5.229, 4.276], [7.18, 2.465, 5.225], [8.216, 9.808, 2.159], [0.837, 3.455, 8.928], [4.328, 3.338, 1.695], [5.834, 3.824, 7.746], [10.873, 8.431, 9.305], [8.818, 7.701, 3.594], [8.82, 7.584, 7.802], [8.822, 4.028, 8.837]], "Si": [[7.488, 0.911, 4.861], [4.521, 11.154, 1.355], [1.276, 4.175, 10.316], [3.096, 6.367, 1.871], [5.326, 4.996, 6.625], [7.6, 0.061, 1.816], [3.072, 2.54, 1.132], [5.336, 7.871, 7.565], [1.641, 8.874, 2.661], [1.41, 8.532, 6.441], [9.604, 2.021, 0.643], [7.6, 8.415, 2.755], [10.274, 7.334, 2.963], [1.048, 5.063, 3.299], [10.365, 7.416, 8.166], [8.68, 7.277, 0.459], [0.562, 2.089, 2.977], [8.889, 0.49, 7.521], [3.199, 9.31, 8.87], [11.097, 0.633, 9.57], [4.531, 0.859, 4.442], [2.408, 5.743, 5.787], [5.032, 3.68, 9.27], [7.886, 8.873, 7.539]]}}, "run_times": ["melt and quench on the learned potential PET-MAD-S 1.6 (with VASP's single points, to correct its pressure), 6 runs (97 to 102 atoms): 2,989 to 5,128 s each on 4 vCPUs (AMD EPYC, Intel Xeon).", "r²SCAN+rVV10 relaxation in VASP, 6 runs (97 to 102 atoms): 292 to 786 s each on 16 vCPUs (AMD EPYC).", "r²SCAN response to a field in VASP, 4 runs (97 to 102 atoms): 844 to 1,170 s each on 16 vCPUs (AMD EPYC).", "r²SCAN response to a field in VASP (again, by damped steps, as the Born charges had missed their sum rule), 3 runs (102 atoms): 1,080 to 2,063 s each on 16 vCPUs (AMD EPYC, Intel Xeon).", "r²SCAN+rVV10 force constants in VASP, 4 runs (97 to 102 atoms): 465 to 672 s each on 16 vCPUs (AMD EPYC, Intel Xeon).", "r²SCAN+rVV10 elastic constants in VASP, 6 runs (97 to 102 atoms): 614 to 998 s each on 16 vCPUs (AMD EPYC, Intel Xeon).", "HSE06 levels in VASP, 4 runs (97 to 102 atoms): 101 to 174 s each on 16 vCPUs (AMD EPYC).", "r²SCAN optical spectrum in VASP, 4 runs (97 to 102 atoms): 377 to 628 s each on 16 vCPUs (AMD EPYC, Intel Xeon)."]}